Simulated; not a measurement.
{"formula": "KSnAs", "space_group": "P6_3mc", "property": "orbital make-up of the electronic states", "method": {"name": "r²SCAN+rVV10, with Löwdin's projections of the states", "program": "our DFT code", "known_error": "In our tests on 61 crystals, our DFT code and VASP agreed within 0.05 eV on a centre and 1 point on a share nine times in ten, but another choice of orbitals often changes a share by 10 to 60% of itself, and typically moves a centre by 0.1 eV, or by 0.3 for an early metal's d and 0.7 for a metal's p."}, "notes": ["Our DFT code projects the states on free atoms' orbitals, made orthogonal by Löwdin's method, and our own script averages over energy, so counts and shares are approximate.", "A shell's centre is the mean energy of the middle 80% of its filled states, over all its element's atoms, and its marks are the means around their 10% and 90% points. Its count includes its share of the bonds, so a formally empty shell has one too.", "Energies are from the valence-band top, and states are counted down to −17 eV. A shell may have gaps between its marks, so its centre is a mean and needn't be a level. Weight in a distant band can pull a mark far out, and the centre too.", "The shares of the highest filled and the lowest empty state are means over any states that are degenerate with them. Those within 0.3 eV can differ, since a flatter band nearby can outweigh that state.", "The rest of the states lies in shells that aren't named, such as most elements' outer s, or in no orbital, as between the atoms. Most metals' empty p shells aren't projected on, so their neighbours' counts and shares take in part of that weight.", "These states are calculated without spin–orbit coupling, which would split Sn 5p."], "caution": "The crystal's structure or ground state is in some doubt; see the notes after the results.", "structure": {"cell": {"a": 4.115, "c": 12.682}, "sites": [["K", "2b", "1/3", "2/3", 0], ["Sn", "2a", 0, 0, 0.2181], ["As", "2b", "1/3", "2/3", 0.3221]], "relaxed_in": "r²SCAN+rVV10", "starting_structure": "a measured one from the Crystallography Open Database"}, "values": {"filled_shells": {"K 3p": {"electrons_per_atom": 6.0, "centre_eV": -14.88, "lower_mark_eV": -15.0, "upper_mark_eV": -14.8}, "Sn 5s": {"electrons_per_atom": 1.6, "centre_eV": -6.68, "lower_mark_eV": -10.6, "upper_mark_eV": -2.2}, "Sn 5p": {"electrons_per_atom": 2.5, "centre_eV": -2.76, "lower_mark_eV": null, "upper_mark_eV": -1.0}, "As 4s": {"electrons_per_atom": 1.7, "centre_eV": -10.6, "lower_mark_eV": -11.9, "upper_mark_eV": -5.9}, "As 4p": {"electrons_per_atom": 3.8, "centre_eV": -2.6, "lower_mark_eV": -6.2, "upper_mark_eV": -1.0}}, "shares_within_0.3_eV_of_the_valence_band_top_percent": {"As 4p": 55, "Sn 5p": 25, "Sn 5s": 10, "As 4s": 1, "the rest": 9}, "shares_within_0.3_eV_of_the_conduction_band_bottom_percent": {"Sn 5p": 38, "As 4p": 17, "As 4s": 12, "Sn 5s": 10, "the rest": 23}, "shares_of_the_highest_filled_state_percent": {"As 4p": 60, "Sn 5p": 20, "Sn 5s": 14, "the rest": 6}, "shares_of_the_lowest_empty_state_percent": {"Sn 5p": 39, "As 4s": 26, "Sn 5s": 12, "the rest": 23}}, "ground_state": {"method": "r²SCAN+rVV10", "program": "our DFT code", "energy_above_hull_meV_per_atom": 0, "magnetic_order": "none"}, "notes_on_the_results": {"notes": ["Part of Sn 5p lies far down, among the s bands, which pull its lower mark down to −9.1 eV, so that isn't given as a value.", "The highest energy at which K 3p holds most of the states is −14.76 eV, and the next band begins 2.50 eV above that.", "The remaining notes are on the crystal's structure and ground state.", "At its size, the gap in r²SCAN+rVV10 is typically 20 to 40% too narrow, by our tests, and can be under half the real one."]}, "run_times": {"this_property": ["Our DFT code, r²SCAN+rVV10 single point with density of states (6 atoms, 192 k-points, 1,280-point k-mesh for the density of states): 13 s on 16 vCPUs (AMD EPYC)."]}}